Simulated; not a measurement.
{"formula": "Hf2TeS6", "space_group": "C2/m", "property": "point defect", "of": {"defect": "Al on Hf's site"}, "method": {"name": "HSE06 supercell at one k-point, with the atoms held where r²SCAN+rVV10 left them after a search in PBEsol, and corrected for its size", "program": "VASP 6.6.1, with our DFT code for the band gap and the permittivities, and pydefect 0.10.1 for the correction"}, "notes": ["Charges from +1 to −1 were calculated, in a supercell of 54 atoms whose images lie 11.0 Å apart. There, at one mean-value k-point, away from Γ, VASP relaxed eight defect structures with PBEsol, and then, with r²SCAN+rVV10, the best at each charge that the defect held. A relaxation stops, often at its first step in the second functional, once it is predicted to gain under 4 meV more in the first or 8 meV in the second, and that gain is counted. One that runs out of steps may have up to 50 meV left. The size correction (after Kumagai and Oba) uses a static permittivity of 5 to 137 by axis.", "VASP then ran HSE06 on three of the defect's structures and on the perfect cell, with the atoms held. Those are the states that were stable in r²SCAN or might become so, and the hybrid hasn't tested any other charge. The valence-band top is the perfect cell's highest level, moved by r²SCAN's step from its k-point to the true top, and the gap of 1.8 eV is HSE06's by our DFT code. These values leave out spin–orbit coupling, which hardly changes the ground state's gap.", "Only the nearest neighbours are listed, so longer bonds may be left out.", "The remaining notes are on the crystal's structure and ground state.", "The gap in r²SCAN+rVV10 is typically 20 to 30% too narrow, by our tests."], "caution": "Some of these results are doubtful; see the notes after them.", "values": {"host_band_gap_eV": 1.75, "stable_charges": [0, -1], "transition_levels": [{"charges": "0/-1", "above_valence_band_eV": null, "below_conduction_band_eV": null}]}, "structure": {"cell": {"a": 16.123, "b": 3.676, "c": 7.354, "beta": 102.36}, "sites": [["Hf", "4i", 0.3307, 0, 0.6625], ["Te", "2a", 0, 0, 0], ["S", "4i", 0.1673, 0, 0.0951], ["S", "4i", 0.1698, 0, 0.5785], ["S", "4i", 0.4932, 0, 0.7389]], "relaxed_in": "r²SCAN+rVV10", "starting_structure": "a calculated one from the Alexandria database"}, "ground_state": {"method": "r²SCAN+rVV10", "program": "our DFT code", "energy_above_hull_meV_per_atom": 71, "magnetic_order": "none"}, "notes_on_the_results": {"notes": ["A carrier that is widely spread in r²SCAN isn't shown to be localised in the hybrid. In so small a cell its exchange with itself and the size correction then make its level too deep, so that isn't settled. In our tests such acceptors came out 0.15 to 0.35 eV deeper than measured.", "As the Fermi level rises through the gap, the defect's charge goes from 0 to −1. (0/−1) isn't settled, and came out 0.04 eV above the valence-band top and 1.72 eV below the conduction-band bottom. No positive state was found to be stable in the gap (though the crossing (+1/0) lies only 0.12 eV inside the valence band).", "Counting from the valence-band top, the study from r²SCAN+rVV10's energies, in the same gap, has (0/−1) not settled.", "At a charge of −1, it has 6 S at 2.42 to 2.50 Å, where Hf had 6 S at 2.55 Å. At a charge of 0, with one unpaired electron and 65% of the atoms' spin on six S and one Te, it has 6 S at 2.42 to 2.49 Å, where Hf had 6 S at 2.55 Å.", "At a charge of 0 the structure wasn't relaxed in the hybrid, and may spread the hole too far in so polar a crystal, so its level may be deeper."], "on_the_method": {"known_error": "Only two deep acceptors' levels were checked, which were 0.06 and 0.13 eV deeper than measured."}}, "run_times": {"this_property": ["Our DFT code, r²SCAN single point, 2 runs (9 atoms): 9 s (36 k-points) and 13 s (200 k-points) on 4 vCPUs (AMD EPYC).", "Our DFT code, r²SCAN single point with band energies, 3 runs (9 atoms, 36 k-points): from 11 s (bands at 25 k-points) to 22 s (bands at 110 k-points) on 4 vCPUs (AMD EPYC), summing to 48 s.", "Our DFT code, HSE06 single point with band energies (9 atoms, 80 k-points, bands at 4 k-points): 97 s on 16 vCPUs (AMD EPYC).", "Our DFT code, r²SCAN single point with band energies (9 atoms, 96 k-points, bands at 4 k-points): 18 s on 4 vCPUs (Intel Xeon).", "Our DFT code, r²SCAN DFPT Γ-point phonons, permittivity and Born charges with their ground state (9 atoms, 80 k-points, further k-points of its own for the field's response): 38 s on 16 vCPUs (AMD EPYC).", "Our DFT code, r²SCAN DFPT Γ-point phonons with their ground state (9 atoms, 288 k-points): 74 s on 16 vCPUs (Intel Xeon).", "pydefect, finite-size charge corrections, 18 runs: 2 to 6 s each on 4 vCPUs (AMD EPYC), summing to 66 s.", "Its runs, timed or not, include those on the perfect crystal, and the semilocal search for the defect's structures."]}}